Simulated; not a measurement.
{"formula": "HoZnPO", "space_group": "R-3m", "property": "refractive index and optical absorption", "method": {"name": "r²SCAN by independent particles, moved to HSE06's gap, without excitons, local fields, phonons or spin–orbit coupling", "program": "our DFT code", "known_error": "We have no test with 4f electrons held in the core, and in our tests on 54 other crystals with direct gaps over 1.2 eV, it missed the refractive index measured below the gap by 3% on average."}, "notes": ["The 4f electrons of Ho are held in the core, so every transition from or to them is missing, and the real crystal can absorb light below these onsets.", "The onsets share the error of HSE06's gap. In our tests on six semiconductors with 4f electrons in the core, HSE06's gap was narrower than the measured one, mostly an edge of absorption, by 0.35 eV on average and by up to 0.6.", "The remaining notes are on the crystal's structure and ground state.", "Ho is calculated as trivalent, with its 4f electrons held in the core, so their moment and levels are left out. Its PAW file is pslibrary's, regenerated with an added f projector that was set by agreement with VASP.", "The gap in r²SCAN is typically 20 to 30% too narrow, by our tests."], "caution": "Some of these results are doubtful; see the notes after them.", "values": {"refractive_index_at_long_wavelengths": 2.76, "electronic_permittivity": 7.64, "refractive_index_at_589_nm": 2.99, "refractive_index_at_589_nm_by_polarisation": {"across c": 2.98, "along c": 3.0}, "birefringence_at_long_wavelengths": 0.035, "birefringence_at_589_nm": 0.025, "abbe_number": null, "onset_of_direct_absorption_at_1_per_μm_eV": 2.75, "onset_above_band_gap_eV": 0.83, "onset_of_direct_absorption_at_10_per_μm_eV": 3.44, "direct_absorption_at_589_nm_per_μm": 0.071, "efficiency_of_an_ideal_solar_cell_0.5_μm_thick_by_direct_absorption_percent": 8.0}, "structure": {"cell": {"a": 3.855, "c": 30.129}, "sites": [["Ho", "6c", 0, 0, 0.1205], ["Zn", "6c", 0, 0, 0.3037], ["P", "6c", 0, 0, 0.3882], ["O", "6c", 0, 0, 0.1944]], "relaxed_in": "r²SCAN", "starting_structure": "a calculated one, made by putting other elements into a structure from the Materials Project or the Crystallography Open Database and relaxing it with the learned potential PET-OMat"}, "ground_state": {"method": "r²SCAN", "program": "our DFT code", "energy_above_hull_meV_per_atom": 0, "magnetic_order_without_4f_moments": "none"}, "notes_on_the_results": {"notes": ["Every transition is moved up by 0.45 eV, which makes the least direct gap 1.97 eV, as in HSE06. The band gap in HSE06 is 1.92 eV, and without phonons nothing is absorbed between the two.", "The transition across r²SCAN's least direct gap, at Γ, is weak: its Kane energy 2|p|²/m is 0.05 eV, as a mean over polarisations (0.07 across c and 0.00 along c). That is summed over the 2 transitions within about 0.03 eV of the lowest. The first transition at that point whose mean Kane energy is 1 eV or more lies 1.03 eV higher.", "Direct absorption that is under 1 per μm, but can still matter in a thick piece, begins at the least direct gap of 1.97 eV.", "Some polarisation reaches 1 per μm at 2.70 eV, and at 2.96 eV all of them do, a spread of 0.25 eV. By axis, it is first reached at 2.70 eV across c and 2.96 eV along c.", "Up to 9 eV, the mean ε₂, smoothed by 0.1 eV, has a peak of 15 at 4.9 eV.", "Light of 589 nm lies above the direct gap, so the index there is the real part of a complex one, which we haven't tested and which can change fast with the wavelength. The mean index rises by 0.1989 from 656 to 486 nm, for an Abbe number of 10.0, which doesn't count, since the crystal absorbs at or near those wavelengths.", "Sunlight (AM1.5G) offers 16.6 mA/cm² above the band gap of 1.92 eV, of which a film 500 nm thick on a mirror, with no reflection at its front, absorbs 5.5 by direct transitions. With only the radiative loss of a perfect absorber with that gap, a film's efficiency would be 8.0%.", "The remaining notes are on the crystal's structure and ground state.", "Learned potentials relaxed some other structures of this formula and put them higher, and DFT didn't calculate them, so one may still be lower."]}, "run_times": {"this_property": ["Our DFT code, HSE06 single point with band energies (8 atoms, 121 k-points, bands at 3 k-points): 32 s on 16 vCPUs (Intel Xeon 6975P-C).", "Our DFT code, r²SCAN single point with independent-particle optics (8 atoms, 169 k-points, 72 bands, k·p interpolation between the k-points): 44 s on 4 vCPUs (Intel Xeon).", "Our DFT code, r²SCAN single point with independent-particle optics (8 atoms, 169 k-points, 1 k-point for the optics, 23 empty bands): 14 s on 4 vCPUs (Intel Xeon).", "Together these used 12 vCPU-minutes."]}}